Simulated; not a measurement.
{"material": "amorphous Hf₄₃Al₃₂Ti₂₅ oxide", "family": "amorphous high-κ oxides", "design": {"base": "Hf", "second": "Al", "second_percent": 32, "third": "Ti", "third_percent": 25, "fourth": null, "fourth_percent": 0, "nitrogen": 0}, "nominal_atomic_percent": {"Al": 11.27, "Hf": 15.14, "O": 64.79, "Ti": 8.8}, "method": "One cell of this glass, which learned potentials quenched from the melt and DFT then relaxed. One cell's values scatter about the glass's. Springs kept the hot anions from pairing. So fast a quench leaves more disorder than a real glass has, and the composition may really crystallise or unmix. VASP then calculated the cells in r²SCAN+rVV10 at one k-point, without spin. A cell counts as relaxed if no force is over 0.15 eV/Å. A learned potential proposes how the ions follow a strain or a field, and directions in which it slides are pinned. That can leave one cell's modulus a fifth too high. The moduli are Voigt's averages, an upper bound. Neighbours are counted within 1.32 times the cation's usual distance to its three nearest anions, and their means are over the cations. The mean bond length averages each kind of bond's median. The formation energy is from the elements' crystals and molecules, whose runs had their own cutoff and k-meshes, with no correction. The electrons' responses are plain r²SCAN's. The spectrum is of independent electrons on a finer mesh, with the empty bands raised by HSE06's shift. Tauc's line is fitted where α is 30,000 to 200,000 per cm, and no gap is given where it ends well below the cells' lowest transitions. The index is at 633 nm, from ε∞ in a finite field, with that spectrum's dispersion.", "check_against_measurements": {"summary": "Against measurements on dense films and bulk glasses of oxides and oxynitrides, this method's mean error, and its root-mean-square error in a change, were: density 1% low and 5% (45 cases); Young's modulus 18% low and 21% (29 cases); index 1% high and 3% (34 cases); dielectric constant κ 3% low and 37% (76 cases); Tauc gap 13% low and 23% (31 cases, and 1 with no value). Over amorphous materials of all sorts, they were 1% high and 2% for 50 bond lengths, and 1% high and 13% for 53 coordination numbers. No formation energy or thermal conductivity was compared.", "properties": {"density": {"bar": "met", "least_change_taken_as_resolved": "12%"}, "Young's modulus": {"bar": "missed, with an error in a change of 21% (23% among films), against a bar of 11% and 64% for predicting no change", "least_change_taken_as_resolved": "26%"}, "refractive index": {"bar": "missed, with an error in a change of 4.1% among films, against a bar of 3.5% and 19% for predicting no change", "least_change_taken_as_resolved": "7%"}, "dielectric constant κ": {"bar": "missed, with an error in a change of 37% (45% among films), against a bar of 15% and 90% for predicting no change", "least_change_taken_as_resolved": "57%"}, "Tauc gap": {"bar": "missed, with an error in a change of 23%, against a bar of 9% and 39% for predicting no change", "least_change_taken_as_resolved": "26%"}, "mean bond length": {"bar": "missed, with an error in a change of 2.7% among films, against a bar of 2% and 22% for predicting no change", "least_change_taken_as_resolved": "4%"}, "mean coordination number": {"bar": "missed, with an error in a change of 13% (15% among films), against a bar of 10% and 69% for predicting no change", "least_change_taken_as_resolved": "17%"}}}, "atoms_in_the_cell": {"Al": 10, "Hf": 15, "O": 63, "Ti": 9}, "density_g_per_cm3": 6.418, "mean_coordination": 5.618, "mean_bond_length_angstrom": 1.984, "formation_energy_ev_per_atom": -3.46, "static_dielectric_constant": 17.908, "refractive_index": 2.066, "tauc_gap_ev": 4.4, "electronic_dielectric_constant": 4.119, "hse06_gap_between_levels_at_gamma_ev": 3.814, "failures": ["It gave no elastic constants. They came out unstable, which this method's noise can cause."], "structure_from_the_learned_potential": {"cubic_cell_side_angstrom": 10.456, "positions_angstrom": {"Al": [[0.471, 3.894, 5.995], [4.686, 7.483, 6.785], [1.493, 3.413, 1.674], [6.74, 4.959, 6.033], [5.638, 2.557, 6.937], [6.13, 4.612, 0.365], [2.241, 8.711, 7.778], [3.103, 9.014, 4.947], [10.012, 10.022, 1.641], [6.363, 5.492, 2.99]], "Hf": [[6.756, 7.518, 9.526], [5.13, 10.323, 8.393], [5.447, 0.146, 1.182], [2.889, 1.316, 6.408], [3.336, 2.723, 9.678], [2.557, 0.903, 2.662], [3.291, 6.004, 9.763], [8.309, 4.115, 8.522], [10.071, 7.576, 9.57], [7.726, 7.742, 6.389], [5.289, 2.922, 3.771], [2.738, 5.898, 3.85], [10.428, 0.864, 8.624], [9.745, 6.126, 4.44], [10.425, 9.754, 5.797]], "O": [[2.693, 4.613, 8.179], [8.509, 7.655, 8.242], [7.26, 3.428, 6.964], [7.591, 3.587, 10.41], [9.498, 5.423, 9.796], [4.18, 2.071, 7.875], [8.91, 9.069, 2.659], [6.454, 0.936, 7.279], [1.045, 5.42, 5.287], [3.472, 6.352, 5.902], [7.211, 9.442, 5.327], [4.784, 6.366, 2.953], [10.408, 3.522, 0.625], [8.409, 5.748, 6.101], [6.553, 4.428, 4.387], [5.044, 6.878, 0.151], [9.446, 0.708, 4.788], [10.261, 4.123, 7.647], [1.888, 4.858, 2.545], [3.639, 9.563, 1.533], [6.84, 5.533, 9.046], [7.6, 6.772, 3.699], [6.076, 6.6, 6.132], [4.692, 1.132, 10.049], [8.43, 3.344, 2.266], [4.619, 4.305, 9.952], [0.301, 8.408, 0.822], [0.956, 0.776, 6.788], [1.104, 9.945, 2.58], [7.188, 5.801, 1.355], [2.589, 2.073, 0.99], [3.157, 8.06, 3.48], [1.221, 6.35, 9.272], [9.491, 1.202, 2.212], [5.095, 4.308, 6.786], [4.64, 1.329, 2.684], [2.048, 3.101, 6.134], [9.84, 0.312, 0.012], [6.115, 8.708, 2.053], [8.974, 2.189, 9.01], [2.739, 7.077, 1.057], [5.627, 4.009, 2.045], [1.389, 2.318, 8.992], [0.875, 7.218, 3.46], [3.496, 7.504, 8.26], [3.761, 4.19, 4.424], [5.904, 9.402, 9.996], [1.297, 2.309, 3.101], [9.675, 3.645, 4.764], [0.649, 9.041, 8.515], [6.055, 8.392, 7.789], [2.202, 4.363, 0.107], [3.141, 10.238, 7.966], [9.035, 10.321, 7.15], [1.744, 8.669, 6.054], [9.558, 7.946, 5.422], [9.597, 5.814, 2.414], [7.214, 1.046, 0.943], [4.73, 1.949, 5.49], [7.247, 1.836, 4.391], [2.732, 0.266, 4.649], [4.431, 9.016, 6.003], [8.308, 7.887, 0.299]], "Ti": [[7.691, 0.553, 5.809], [0.764, 4.43, 9.333], [3.372, 4.6, 6.392], [4.43, 7.772, 1.802], [8.947, 4.769, 1.194], [8.669, 1.935, 0.621], [7.794, 7.847, 2.19], [8.996, 2.255, 3.714], [1.585, 8.156, 2.129]]}}, "structure_relaxed_by_dft": {"cubic_cell_side_angstrom": 10.43, "positions_angstrom": {"Al": [[0.48, 3.875, 5.97], [4.68, 7.466, 6.775], [1.476, 3.397, 1.666], [6.718, 4.951, 6.023], [5.621, 2.543, 6.912], [6.116, 4.619, 0.335], [2.225, 8.681, 7.777], [3.106, 8.994, 4.953], [9.988, 10.004, 1.636], [6.347, 5.473, 2.98]], "Hf": [[6.744, 7.511, 9.519], [5.106, 10.275, 8.356], [5.449, 0.15, 1.181], [2.876, 1.302, 6.413], [3.325, 2.688, 9.658], [2.544, 0.895, 2.668], [3.294, 5.982, 9.76], [8.291, 4.116, 8.48], [10.043, 7.557, 9.557], [7.713, 7.736, 6.378], [5.275, 2.916, 3.751], [2.744, 5.884, 3.835], [10.398, 0.843, 8.583], [9.728, 6.097, 4.435], [10.417, 9.728, 5.716]], "O": [[2.671, 4.6, 8.165], [8.489, 7.636, 8.24], [7.237, 3.404, 6.937], [7.584, 3.589, 10.372], [9.474, 5.419, 9.762], [4.181, 2.049, 7.857], [8.895, 9.064, 2.675], [6.435, 0.917, 7.246], [1.065, 5.405, 5.287], [3.475, 6.347, 5.885], [7.174, 9.413, 5.271], [4.774, 6.35, 2.965], [10.373, 3.503, 0.606], [8.388, 5.727, 6.126], [6.538, 4.413, 4.378], [5.04, 6.839, 0.166], [9.42, 0.726, 4.747], [10.248, 4.11, 7.621], [1.862, 4.844, 2.537], [3.627, 9.531, 1.535], [6.812, 5.52, 9.032], [7.584, 6.743, 3.708], [6.064, 6.594, 6.11], [4.676, 1.115, 10.026], [8.414, 3.362, 2.256], [4.6, 4.285, 9.912], [0.306, 8.397, 0.833], [0.933, 0.766, 6.75], [1.088, 9.919, 2.598], [7.177, 5.794, 1.353], [2.567, 2.055, 0.992], [3.163, 8.051, 3.485], [1.229, 6.341, 9.265], [9.469, 1.215, 2.186], [5.078, 4.304, 6.779], [4.623, 1.315, 2.676], [2.047, 3.083, 6.12], [9.821, 0.312, 0.007], [6.11, 8.678, 2.046], [8.952, 2.18, 8.96], [2.735, 7.049, 1.073], [5.609, 4.005, 2.022], [1.401, 2.279, 8.949], [0.877, 7.204, 3.476], [3.499, 7.482, 8.251], [3.745, 4.178, 4.412], [5.864, 9.363, 9.974], [1.275, 2.303, 3.106], [9.646, 3.673, 4.747], [0.637, 9.02, 8.51], [6.057, 8.372, 7.77], [2.19, 4.338, 0.108], [3.101, 10.215, 7.985], [9.005, 10.258, 7.081], [1.743, 8.637, 6.047], [9.534, 7.918, 5.404], [9.563, 5.858, 2.391], [7.195, 1.057, 0.927], [4.703, 1.949, 5.47], [7.225, 1.835, 4.348], [2.708, 0.26, 4.649], [4.415, 9.032, 6.041], [8.297, 7.881, 0.317]], "Ti": [[7.659, 0.542, 5.77], [0.774, 4.428, 9.294], [3.352, 4.59, 6.381], [4.426, 7.762, 1.811], [8.928, 4.776, 1.183], [8.662, 1.95, 0.594], [7.797, 7.821, 2.205], [8.98, 2.261, 3.694], [1.581, 8.136, 2.135]]}}, "run_times": ["melt and quench on the learned potential PET-MAD-S 1.6 (with VASP's single points, to correct its pressure), 6 runs (97 to 102 atoms): 10,773 to 11,906 s each on 4 vCPUs (AMD EPYC).", "r²SCAN+rVV10 relaxation in VASP, 6 runs (97 to 102 atoms): 352 to 3,327 s each on 16 vCPUs (AMD EPYC, Intel Xeon).", "r²SCAN response to a field in VASP, 4 runs (97 to 102 atoms): 1,073 to 1,640 s each on 16 vCPUs (AMD EPYC).", "r²SCAN+rVV10 force constants in VASP, 4 runs (97 to 102 atoms): 904 to 1,972 s each on 16 vCPUs (AMD EPYC).", "r²SCAN+rVV10 elastic constants in VASP, 5 runs (97 to 102 atoms): 872 to 1,886 s each on 16 vCPUs (AMD EPYC, Intel Xeon).", "HSE06 levels in VASP, 4 runs (97 to 102 atoms): 169 to 393 s each on 16 vCPUs (AMD EPYC, Intel Xeon).", "r²SCAN optical spectrum in VASP, 4 runs (97 to 102 atoms): 404 to 990 s each on 16 vCPUs (AMD EPYC, Intel Xeon).", "r²SCAN+rVV10 elastic constants in VASP, with no result: 3,796 s on 16 vCPUs (AMD EPYC)."]}